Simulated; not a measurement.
{"formula": "GdVO3", "space_group": "Pnma", "property": "infrared spectrum", "method": {"name": "PBEsol+U (U = 2.4 eV on V), from the harmonic vibrations at Γ and the Born charges", "program": "dft", "known_error": "In our tests of r²SCAN on 200 measured infrared and Raman lines of 41 crystals, half of the frequencies were within 1.6% and nine in ten within 7%, soft ones worst, but no intensity was compared with a measurement; none of those tests was in PBEsol+U."}, "notes": ["By symmetry, the optical modes are 7Ag + 5B1g + 7B2g + 5B3g, seen in Raman spectra alone; 9B1u + 7B2u + 9B3u, seen in infrared spectra alone; and 8Au, seen in neither.", "The lines are at their harmonic, transverse frequencies. Stability away from Γ wasn't calculated. Only some are described one by one, mostly the strongest. Intensities are areas, averaged over directions and for a mole of the formula as it's written. A relative one has the largest as 100, and is null where symmetry forbids the line. Brackets give the direction of the field that is absorbed. Only the main shares of the kinetic energy are given. A line with no motion named may still stretch bonds.", "The remaining notes are on the crystal's structure and ground state.", "In our tests on oxides, the gap in r²SCAN with a U missed measured ones by 0.5 eV on average, and was about as often too wide as too narrow.", "r²SCAN+U can choose the wrong magnetic order, or give one to a crystal that really has none."], "structure": {"cell": {"a": 5.702, "b": 7.59, "c": 5.33}, "sites": [["Gd", "4c", 0.0676, 0.25, 0.4821], ["V", "4a", 0, 0, 0], ["O", "4c", 0.4625, 0.25, 0.6054], ["O", "8d", 0.1918, 0.5531, 0.6988]], "relaxed_in": "r²SCAN+U (U = 1 eV on V)", "starting_structure": "a calculated one from the Materials Project"}, "values": {"infrared_active_lines": 25, "strongest_line_cm-1": 429, "its_intensity_km_per_mol": 944, "total_intensity_km_per_mol": 4673, "highest_polar_longitudinal_frequency_cm-1": 652, "lines": [{"frequency_cm-1": 89, "symmetry": "Au", "relative_intensity": null, "raman_active": false, "kinetic_energy": "Gd 93%"}, {"frequency_cm-1": 179, "symmetry": "B1u (∥ c)", "relative_intensity": 27, "raman_active": false, "kinetic_energy": "O 35%, Gd 35%, V 30%"}, {"frequency_cm-1": 327, "symmetry": "B2u (∥ b)", "relative_intensity": 46, "raman_active": false, "kinetic_energy": "O 51%, V 48%"}, {"frequency_cm-1": 406, "symmetry": "B3u (∥ a)", "relative_intensity": 79, "raman_active": false, "kinetic_energy": "O 61%, V 39%"}, {"frequency_cm-1": 424, "symmetry": "B2u (∥ b)", "relative_intensity": 40, "raman_active": false, "kinetic_energy": "O 78%, V 22%"}, {"frequency_cm-1": 429, "symmetry": "B1u (∥ c)", "relative_intensity": 100, "raman_active": false, "kinetic_energy": "O 69%, V 30%", "motion": "stretches V–O"}, {"frequency_cm-1": 512, "symmetry": "B3u (∥ a)", "relative_intensity": 31, "raman_active": false, "kinetic_energy": "O 92%", "motion": "stretches V–O"}, {"frequency_cm-1": 529, "symmetry": "B1u (∥ c)", "relative_intensity": 28, "raman_active": false, "kinetic_energy": "O 90%", "motion": "stretches V–O"}, {"frequency_cm-1": 537, "symmetry": "B2u (∥ b)", "relative_intensity": 48, "raman_active": false, "kinetic_energy": "O 92%", "motion": "stretches V–O"}, {"frequency_cm-1": 644, "symmetry": "B3g", "relative_intensity": null, "raman_active": true, "kinetic_energy": "O 100%", "motion": "stretches V–O"}], "all_absorbing_lines_cm-1": [109, 121, 164, 179, 187, 197, 277, 301, 308, 311, 325, 327, 345, 347, 406, 410, 424, 429, 431, 484, 497, 512, 529, 537, 537], "their_relative_intensities": [1, 0, 26, 27, 0, 13, 1, 11, 1, 9, 11, 46, 0, 0, 79, 0, 40, 100, 20, 2, 0, 31, 28, 0, 48]}, "ground_state": {"method": "r²SCAN+U", "program": "dft", "energy_above_hull_meV_per_atom": 0, "magnetic_order": "ferrimagnetic"}, "notes_on_the_results": {"notes": ["Perturbation theory here doesn't take r²SCAN+U with spin, so the crystal was relaxed again in PBEsol+U, with a U of 2.4 eV on V. These results are for that crystal, and the structure that is given is the one from which it began. The new cell is 1.8% smaller, and its gap on the k-mesh is 0.79 eV.", "The Born charges, as means over directions and each element's atoms, are 4.11 for Gd, 3.37 for V and −2.50 for O."]}, "run_times": {"this_property": ["PBEsol+U single point, 5 runs (20 atoms, spin-polarised): from 8 s (24 k-points, light settings) to 64 s (180 k-points) on 4 vCPUs (AMD EPYC), summing to 2.0 min.", "PBEsol+U single point (20 atoms, 192 k-points, spin-polarised): 22 s on 16 vCPUs (AMD EPYC).", "PBEsol+U search for the lowest filling of the orbitals, 2 runs (20 atoms, 18 k-points, spin-polarised, light settings): 9 s to 1.9 min each on 4 vCPUs (AMD EPYC).", "PBEsol+U relaxation (20 atoms, 90 k-points, spin-polarised, 6 steps): 1.7 min on 16 vCPUs (Intel Xeon).", "PBEsol+U single point with band energies, 2 runs (20 atoms, 180 k-points, spin-polarised): 22 s (bands at 32 k-points) and 73 s (bands at 117 k-points) on 16 vCPUs (AMD EPYC).", "PBEsol+U DFPT Γ-point phonons, permittivity and Born charges with their ground state (20 atoms, 96 k-points, 384-point k-mesh for the field's response in a reduced basis, spin-polarised): 50 min on 16 vCPUs (AMD EPYC).", "Together these used 15 vCPU-hours."]}}